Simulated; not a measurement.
{"formula": "FeAs3O9", "space_group": "Cc", "property": "lattice thermal conductivity", "of": {"temperature_K": 600}, "method": {"name": "the phonons' Boltzmann equation with three-phonon, four-phonon and isotope scattering but none by spins, and wave-like tunnelling between branches, on forces from r²SCAN+U", "program": "The DFT code, phono3py 4.13 and FourPhonon 1.3, with our own scripts for the force constants", "known_error": "In our test of r²SCAN near 300 K on 7 crystals with such strongly damped phonons, it was typically a factor of 1.4 from the measured value, and mostly too low. None of those was a metal or a magnet, or held hydrogen."}, "notes": ["The crystal is taken as perfectly ordered, and any mixing of its elements on one kind of site, as in a solid solution, would usually lower the conductivity, and greatly if their masses differ widely.", "The conductivity is a mean over directions, for the perfect lattice as it is at 0 K, whether or not that survives to this temperature.", "The force constants were fitted to the forces in 142 randomly displaced supercells, with Born charges found by perturbation theory with PBEsol+U, on the crystal as relaxed in that, with a U of 3.5 eV on Fe.", "The forces are those of the antiferromagnetic state that was calculated, at 0 K. Heat that the spins carry is left out, and so is their scattering of phonons. That scattering would lower the lattice's part, above all where the spins are disordered. In our test at 300 K, MnF₂, MnO and MnTe, and NiO and Fe₂O₃ with a U, came out at 0.7 to 1.4 times their measured conductivities, but Cr₂O₃ at 3.4 times.", "The strongest bonds set the cubic forces' share, which says little of a loosely held atom.", "The carriers' medians are weighted by the heat that each mode carries, and that of the free path needn't be the product of the other two. These medians follow whichever modes still carry the heat, so more scattering can raise them.", "Branches are counted from the lowest at each wavevector.", "The phonons' mesh has 210 wavevectors, and a listed mode's share of the heat is that of all its equivalent wavevectors together. The modes nearest Γ also stand for the longer waves that the mesh misses, so their shares, and those of the lowest frequencies, depend on the mesh. The four-phonon rates are sampled at random, so the lifetime and share of a mode that is scattered mostly that way can be far off.", "Tunnelling between branches is in the conductivity, and is left out of the shares of the heat and of the medians.", "An element's sites are numbered in the order in which the structure lists them.", "The heat capacity and the diffusivity too are the vibrations' alone.", "Wavevectors q are in the reciprocal axes of the conventional cell.", "The remaining notes are on the crystal's structure and ground state.", "In our tests on oxides, the gap in r²SCAN with a U missed measured ones by 0.5 eV on average, and was about as often too wide as too narrow.", "r²SCAN+U can choose the wrong magnetic order, or give one to a crystal that really has none."], "caution": "Some of these results are doubtful; see the notes after them.", "structure": {"cell": {"a": 13.671, "b": 6.713, "c": 9.796, "beta": 127.26}, "sites": [["Fe", "4a", 0, 0.2339, 0], ["As", "4a", 0.132, 0.105, 0.8184], ["As", "4a", 0.2386, 0.454, 0.724], ["As", "4a", 0.3665, 0.0793, 0.6778], ["O", "4a", 0.0164, 0.1055, 0.829], ["O", "4a", 0.1256, 0.0507, 0.1839], ["O", "4a", 0.1426, 0.345, 0.7632], ["O", "4a", 0.1506, 0.3857, 0.0702], ["O", "4a", 0.2601, 0.2688, 0.6186], ["O", "4a", 0.2785, 0.0911, 0.0129], ["O", "4a", 0.3644, 0.4708, 0.4084], ["O", "4a", 0.4031, 0.029, 0.3538], ["O", "4a", 0.4758, 0.1673, 0.6714]], "relaxed_in": "r²SCAN+U (U = 2.5 eV on Fe)", "starting_structure": "a calculated one from the Alexandria database"}, "values": {"conductivity_W_per_m_K": 1.4, "conductivity_by_axis_W_per_m_K": {"a": 1.5, "b": 1.4, "c": 1.3}, "principal_conductivities_W_per_m_K": [1.2, 1.4, 1.5], "isotopically_pure_conductivity_W_per_m_K": 1.4, "conductivity_in_100_nm_grains_W_per_m_K": 1.3, "conductivity_by_axis_within_one_100_nm_grain_W_per_m_K": {"a": 1.4, "b": 1.3, "c": 1.2}, "frequency_below_which_heat_is_carried_in_100_nm_grains_cm-1": {"50%": 44, "90%": 192}, "percent_of_heat_by_the_lowest_three_branches_in_100_nm_grains": 70, "lattice_thermal_diffusivity_mm2_per_s": 0.51, "isochoric_heat_capacity_MJ_per_m3_K": 2.7, "heat_carriers": {"median_free_path_nm": 12, "median_speed_km_per_s": 2.6, "median_lifetime_ps": 4.5, "percent_of_heat_capacity_that_carries_half_the_heat": 0.3}, "frequency_below_which_heat_is_carried_cm-1": {"50%": 42, "90%": 164}, "percent_of_heat_by_frequency_cm-1": {"0 to 50": 65, "50 to 100": 18, "100 to 150": 6, "150 to 200": 3, "200 to 250": 2, "250 to 300": 2, "over 300": 4}, "percent_of_heat_by_branch": {"1": 24, "2": 26, "3": 25, "4": 3, "5": 2, "6": 1, "7 to 78": 19}, "modes_that_carry_the_most_heat": [{"branch": 3, "at": "q = (0, 1/7, 0)", "equivalent_wavevectors": 2, "frequency_cm-1": 36, "speed_km_per_s": 4.9, "lifetime_ps": 9.4, "percent_of_heat": 5.8}, {"branch": 3, "at": "q = (1/3, 0, −1/5)", "equivalent_wavevectors": 2, "frequency_cm-1": 43, "speed_km_per_s": 4.7, "lifetime_ps": 7.3, "percent_of_heat": 5.2}, {"branch": 2, "at": "q = (0, 1/7, 0)", "equivalent_wavevectors": 2, "frequency_cm-1": 24, "speed_km_per_s": 3.3, "lifetime_ps": 15, "percent_of_heat": 4.2}, {"branch": 1, "at": "q = (1/3, 0, −1/5)", "equivalent_wavevectors": 2, "frequency_cm-1": 23, "speed_km_per_s": 2.7, "lifetime_ps": 18, "percent_of_heat": 4.0}, {"branch": 3, "at": "q = (0, 0, 1/5)", "equivalent_wavevectors": 2, "frequency_cm-1": 34, "speed_km_per_s": 3.8, "lifetime_ps": 7.9, "percent_of_heat": 3.8}, {"branch": 2, "at": "q = (1/3, 0, −1/5)", "equivalent_wavevectors": 2, "frequency_cm-1": 27, "speed_km_per_s": 3.1, "lifetime_ps": 11, "percent_of_heat": 3.5}, {"branch": 2, "at": "q = (1/3, 1/7, −1/5)", "equivalent_wavevectors": 4, "frequency_cm-1": 32, "speed_km_per_s": 2.8, "lifetime_ps": 8.0, "percent_of_heat": 3.3}, {"branch": 3, "at": "q = (1/3, 0, 0)", "equivalent_wavevectors": 2, "frequency_cm-1": 42, "speed_km_per_s": 3.9, "lifetime_ps": 5.8, "percent_of_heat": 2.9}], "heat_capacity_weighted_anharmonic_linewidth_percent_of_frequency": 6.6, "that_linewidth_without_four_phonon_scattering_percent": 4.2, "cubic_forces_at_classical_thermal_displacements_percent_of_harmonic": 22, "four_phonon_percent_of_heat_carrying_phonons_scattering": 40, "tunnelling_percent_of_conductivity": 52}, "ground_state": {"method": "r²SCAN+U", "program": "dft", "energy_above_hull_meV_per_atom": 23, "magnetic_order": "antiferromagnetic"}, "notes_on_the_results": {"notes": ["The direction of the lowest principal value lies 2° from the normal to a and b.", "The conductivity would be 38% higher without four-phonon scattering, and unchanged in the relaxation-time approximation.", "Our own correction for the longest sound waves, which phono3py's mesh samples poorly, gives 10% of the conductivity.", "The grains' walls are taken to scatter every phonon. The conductivity in grains includes 0.71 W/(m K) of tunnelling, which was calculated again with the walls' scattering added to the modes' widths. The values by axis within one grain include tunnelling.", "Tunnelling isn't calculated again for the mean values without four-phonon scattering and with one isotope of each element, but is held at 0.71 W/(m K).", "By the fitted force constants, the lowest optical mode at Γ is 76 cm⁻¹, with 61% of its kinetic energy on O (13% on O6 and 11% on O1) and 31% on As (22% on As2); and the lowest mode of the waves that double the cell, at the zone-boundary point q = (1, 0, 0), is 36 cm⁻¹, with 62% of its kinetic energy on O (21% on O2) and 37% on As (23% on As1). Under 40 cm⁻¹ the fit can be off by tens of cm⁻¹, and can hide a weak instability. A mode can be low because its atoms are heavy, so these shares needn't show which atom is held most loosely.", "At 600 K its phonons are strongly damped. Heat then also shifts their frequencies, which is left out, and can change the value by a third or more.", "A separate calculation of its harmonic spectrum, by frozen waves, found no imaginary mode at its own wavevectors."]}, "run_times": {"this_property": ["Drawing of randomly displaced supercells: 4 s on 4 vCPUs (AMD EPYC).", "r²SCAN+U single point, 146 runs (spin-polarised): from 10 s (78 atoms, 4 k-points) to 2.2 min (130 atoms, 6 k-points) on 16 vCPUs, summing to 78 min.", "PBEsol+U single point, 2 runs (26 atoms, spin-polarised): 13 s (36 k-points) and 64 s (120 k-points) on 16 vCPUs.", "PBEsol+U relaxation (26 atoms, 36 k-points, spin-polarised, 6 steps): 43 s on 16 vCPUs (Intel Xeon).", "PBEsol+U single point with band energies, 3 runs (26 atoms, 120 k-points, spin-polarised): from 79 s (bands at 30 k-points) to 2.5 min (bands at 81 k-points) on 16 vCPUs, summing to 5.2 min.", "PBEsol+U DFPT permittivity and Born charges with their ground state (26 atoms, 45 k-points, further k-points of its own for the field's response, spin-polarised): 91 s on 16 vCPUs (AMD EPYC).", "phono3py and FourPhonon, phonon Boltzmann transport with three-phonon scattering and randomly sampled four-phonon processes, after a fit of force constants to given forces (26 atoms, 210 three-phonon q-points): 20 min on 16 vCPUs (AMD EPYC).", "Together these used 29 vCPU-hours."]}}